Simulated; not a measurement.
{"series": "Core levels of the products of the adsorption of the disubstituted silanes, SiH2X2, on bare GaAs(110)", "what_changes": "the group X", "about": "These values are gathered from the members' own records, and the series may have further members that aren't given here. A pair of members is compared in the methods that have both. The methods disagree on it if two put it in opposite orders, each by more than any stated margin, and it's otherwise too close to tell if one is within that margin. Signs are counted likewise. A percentage is null where the mean size is within the margin. Agreement between methods doesn't show that they're right.", "quantities": [{"quantity": "Si 2p3/2 binding energy from the clean face's vacuum level, in eV", "methods_and_checks": ["Plane-wave PAW DFT in VASP 6.6.1, as the difference of total energies with and without a core hole, corrected on a surface for the hole's periodic images. Each functional takes the same structure, which r²SCAN+rVV10 in our DFT code relaxed, mostly from a learned potential's proposal. Each element's binding energies are tied to one measured line, so the functionals' agreement on their size shows little, and it's their changes between members that test them. The runs have a frozen core, and on our test molecules r²SCAN's 2p shifts of Al, Si, P and S were on average 6 to 7% larger than all-electron PySCF's, by up to 0.6 eV, and some metals' were off by as large a share or more. A small shift whose initial- and final-state parts nearly cancel can be off by a larger one. A member with unlike atoms of an element gives the sort that its note names. Unless the quantity names an element, that atom can be of another element from one member to the next, as the one that binds comes first. Outside metals each face has its own zero, its vacuum level, so a change of binding energy between faces includes that of their potentials, and spectra wouldn't show it as it stands. Members can differ in their site and coverage, and their own records have the known errors."], "members": [{"member": "SiH2Cl2", "note": "2p3/2 of Si in ClH2Si, bonded to 2 H and Cl, and to As of the surface; its sort is unchecked against measurements", "r²SCAN": 106.41, "HSE06": 106.45, "PBEsol": 106.26}, {"member": "SiH2I2", "note": "2p3/2 of Si in H2ISi, bonded to 2 H and I, and to As of the surface; its sort is unchecked against measurements", "r²SCAN": 106.17, "HSE06": 106.22, "PBEsol": 106.04}], "agreement": {"margin": 0.1, "all methods": {"on_each_member's_sign": {"agree": 2, "disagree": 0}, "on_each_pair's_order": {"agree": 1, "disagree": 0}}, "HSE06 against r²SCAN": {"on_each_member's_sign": {"agree": 2, "disagree": 0}, "on_each_pair's_order": {"agree": 1, "disagree": 0}, "mean_difference": 0.045, "mean_absolute_difference_as_percent_of_the_mean_size": 0.0, "mean_absolute_difference_in_changes_between_members_as_percent_of_their_mean_size": 4.2}, "PBEsol against r²SCAN": {"on_each_member's_sign": {"agree": 2, "disagree": 0}, "on_each_pair's_order": {"agree": 1, "disagree": 0}, "mean_difference": -0.14, "mean_absolute_difference_as_percent_of_the_mean_size": 0.1, "mean_absolute_difference_in_changes_between_members_as_percent_of_their_mean_size": 8.3}}}, {"quantity": "shift of the named atom's line from the free molecule's, in eV", "methods_and_checks": ["Plane-wave PAW DFT in VASP 6.6.1, as the difference of total energies with and without a core hole, corrected on a surface for the hole's periodic images. Each functional takes the same structure, which r²SCAN+rVV10 in our DFT code relaxed, mostly from a learned potential's proposal. Each element's binding energies are tied to one measured line, so the functionals' agreement on their size shows little, and it's their changes between members that test them. The runs have a frozen core, and on our test molecules r²SCAN's 2p shifts of Al, Si, P and S were on average 6 to 7% larger than all-electron PySCF's, by up to 0.6 eV, and some metals' were off by as large a share or more. A small shift whose initial- and final-state parts nearly cancel can be off by a larger one. A member with unlike atoms of an element gives the sort that its note names. Unless the quantity names an element, that atom can be of another element from one member to the next, as the one that binds comes first. Outside metals each face has its own zero, its vacuum level, so a change of binding energy between faces includes that of their potentials, and spectra wouldn't show it as it stands. Members can differ in their site and coverage, and their own records have the known errors."], "members": [{"member": "SiH2Cl2", "note": "2p3/2 of Si in ClH2Si, bonded to 2 H and Cl, and to As of the surface; counted from free SiH2Cl2's Si bonded to 2 H and 2 Cl; its sort is unchecked against measurements", "r²SCAN": -2.43, "HSE06": -2.44, "PBEsol": -2.48}, {"member": "SiH2I2", "note": "2p3/2 of Si in H2ISi, bonded to 2 H and I, and to As of the surface; counted from free SiH2I2's Si bonded to 2 H and 2 I; its sort is unchecked against measurements", "r²SCAN": -1.85, "HSE06": -1.86, "PBEsol": -1.92}], "agreement": {"margin": 0.1, "all methods": {"on_each_member's_sign": {"agree": 2, "disagree": 0}, "on_each_pair's_order": {"agree": 1, "disagree": 0}}, "HSE06 against r²SCAN": {"on_each_member's_sign": {"agree": 2, "disagree": 0}, "on_each_pair's_order": {"agree": 1, "disagree": 0}, "mean_difference": -0.01, "mean_absolute_difference_as_percent_of_the_mean_size": 0.5, "mean_absolute_difference_in_changes_between_members_as_percent_of_their_mean_size": 0.0}, "PBEsol against r²SCAN": {"on_each_member's_sign": {"agree": 2, "disagree": 0}, "on_each_pair's_order": {"agree": 1, "disagree": 0}, "mean_difference": -0.06, "mean_absolute_difference_as_percent_of_the_mean_size": 2.8, "mean_absolute_difference_in_changes_between_members_as_percent_of_their_mean_size": 3.4}}}, {"quantity": "shift from the substrate's own line, of a surface atom that the species has changed, in eV", "methods_and_checks": ["Plane-wave PAW DFT in VASP 6.6.1, as the difference of total energies with and without a core hole, corrected on a surface for the hole's periodic images. Each functional takes the same structure, which r²SCAN+rVV10 in our DFT code relaxed, mostly from a learned potential's proposal. Each element's binding energies are tied to one measured line, so the functionals' agreement on their size shows little, and it's their changes between members that test them. The runs have a frozen core, and on our test molecules r²SCAN's 2p shifts of Al, Si, P and S were on average 6 to 7% larger than all-electron PySCF's, by up to 0.6 eV, and some metals' were off by as large a share or more. A small shift whose initial- and final-state parts nearly cancel can be off by a larger one. A member with unlike atoms of an element gives the sort that its note names. Unless the quantity names an element, that atom can be of another element from one member to the next, as the one that binds comes first. Outside metals each face has its own zero, its vacuum level, so a change of binding energy between faces includes that of their potentials, and spectra wouldn't show it as it stands. Members can differ in their site and coverage, and their own records have the known errors."], "members": [{"member": "SiH2Cl2", "note": "2p3/2 of surface Ga bonded to 3 As, and to Cl of the species; its sort is unchecked against measurements", "r²SCAN": 0.17, "HSE06": 0.17, "PBEsol": 0.16}, {"member": "SiH2I2", "note": "2p3/2 of surface Ga bonded to 3 As, and to I of the species; its sort is unchecked against measurements", "r²SCAN": 0.19, "HSE06": 0.2, "PBEsol": 0.19}], "agreement": {"margin": 0.1, "all methods": {"on_each_member's_sign": {"agree": 2, "disagree": 0}, "on_each_pair's_order": {"agree": 0, "disagree": 0, "too_close_to_tell": 1}}, "HSE06 against r²SCAN": {"on_each_member's_sign": {"agree": 2, "disagree": 0}, "on_each_pair's_order": {"agree": 0, "disagree": 0, "too_close_to_tell": 1}, "mean_difference": 0.005, "mean_absolute_difference_as_percent_of_the_mean_size": 2.8, "mean_absolute_difference_in_changes_between_members_as_percent_of_their_mean_size": null}, "PBEsol against r²SCAN": {"on_each_member's_sign": {"agree": 2, "disagree": 0}, "on_each_pair's_order": {"agree": 0, "disagree": 0, "too_close_to_tell": 1}, "mean_difference": -0.005, "mean_absolute_difference_as_percent_of_the_mean_size": 2.8, "mean_absolute_difference_in_changes_between_members_as_percent_of_their_mean_size": null}}}]}